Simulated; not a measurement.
{"material": "amorphous Zr₅₂.₅Cu₁₇.₉Ni₁₄.₆Al₁₀Ti₅", "nominal_atomic_percent": {"Al": 10.0, "Cu": 17.9, "Ni": 14.6, "Ti": 5.0, "Zr": 52.5}, "how_its_cells_were_made": "The learned potential PET-MAD-S 1.6 cooled 6 melts of about 100 atoms (starting temperature 2000 to 2300 K) at 22 to 26 K/ps, with its pressure corrected to DFT's, to 45% of their starting temperature, and then to 300 K in a few ps. VASP, in r²SCAN at one k-point, without spin, then relaxed each glass's atoms and volume at 0 K. So fast a quench leaves more disorder than a real glass has, and the composition may really crystallise or unmix.", "cell": "Number 5 of 6. One cell's values scatter about the glass's.", "atoms_in_the_cell": {"Al": 10, "Cu": 18, "Ni": 14, "Ti": 5, "Zr": 52}, "structure": {"method": "A learned potential's quench, relaxed in r²SCAN by VASP.", "cubic_cell_side_angstrom": 12.153, "positions_angstrom": {"Al": [[5.88, 5.54, 9.11], [4.4, 7.05, 0.95], [8.74, 0.3, 3.89], [10.62, 6.72, 8.0], [10.94, 5.08, 0.03], [3.52, 11.68, 4.42], [8.53, 11.0, 9.41], [6.71, 8.62, 6.27], [8.05, 4.06, 5.31], [0.76, 6.16, 6.86]], "Cu": [[10.92, 2.28, 8.86], [12.13, 10.37, 0.01], [1.86, 8.46, 7.17], [7.88, 2.78, 3.23], [5.07, 5.06, 11.93], [4.6, 6.66, 4.47], [1.91, 3.98, 7.49], [7.3, 0.41, 7.79], [1.39, 0.26, 12.13], [1.64, 9.78, 4.68], [9.29, 9.74, 3.79], [3.89, 6.88, 10.42], [1.49, 0.97, 4.49], [9.54, 5.0, 3.67], [10.16, 6.6, 10.39], [9.37, 4.31, 9.14], [10.18, 3.12, 11.17], [9.06, 4.18, 1.42]], "Ni": [[4.73, 3.82, 7.64], [6.26, 7.41, 10.55], [6.71, 0.77, 2.52], [6.84, 7.14, 0.84], [1.88, 7.5, 1.93], [10.12, 9.52, 1.07], [5.4, 7.8, 8.26], [8.53, 5.48, 7.3], [11.2, 2.79, 1.28], [11.49, 6.45, 4.79], [5.99, 3.39, 10.29], [5.06, 11.85, 6.53], [9.15, 11.32, 11.79], [3.46, 11.47, 8.3]], "Ti": [[6.4, 5.98, 6.29], [7.09, 3.43, 7.79], [3.47, 9.07, 9.23], [4.75, 4.23, 5.18], [0.17, 1.95, 6.55]], "Zr": [[2.45, 9.06, 12.01], [12.13, 5.29, 2.57], [10.69, 2.52, 3.91], [9.3, 7.1, 1.92], [1.99, 7.06, 4.47], [1.9, 5.77, 12.14], [3.57, 6.27, 7.34], [3.36, 4.8, 2.39], [10.76, 4.42, 6.34], [5.46, 9.42, 11.95], [11.79, 7.72, 0.18], [1.63, 3.97, 4.81], [5.07, 1.4, 8.91], [3.92, 9.12, 2.86], [8.37, 8.7, 11.45], [12.12, 4.59, 9.35], [9.33, 1.74, 6.67], [1.65, 11.41, 6.75], [10.96, 11.73, 7.88], [7.89, 5.31, 11.31], [1.35, 2.2, 2.28], [4.37, 2.19, 3.23], [6.71, 5.19, 2.78], [8.24, 1.83, 9.98], [4.56, 11.77, 1.58], [3.29, 4.17, 9.86], [8.03, 7.72, 8.57], [3.55, 11.67, 10.8], [1.15, 7.3, 9.54], [9.07, 7.21, 5.27], [6.59, 12.13, 11.45], [3.36, 1.82, 6.4], [10.68, 9.26, 9.73], [4.05, 9.22, 5.99], [1.61, 11.08, 2.28], [6.47, 1.67, 5.41], [6.41, 2.81, 0.69], [11.39, 11.63, 4.86], [11.11, 0.44, 10.88], [3.61, 2.29, 0.17], [8.95, 1.48, 0.98], [11.57, 8.99, 6.5], [6.26, 10.9, 4.44], [7.71, 10.56, 1.77], [1.01, 10.39, 9.5], [10.96, 11.9, 1.98], [6.65, 8.04, 3.39], [0.84, 2.93, 11.59], [5.86, 10.37, 8.59], [8.68, 10.55, 6.37], [1.63, 1.53, 9.07], [11.74, 8.72, 3.14]]}}, "density": {"method": "The volume that VASP's r²SCAN gave after the learned potential's quench.", "known_error": "Against 31 measured amorphous metals it was 3% high on average, and its root-mean-square error in a change was 9%.", "g_per_cm3": 6.68}, "resistivity": {"method": "Calculated by the Kubo–Greenwood formula, in r²SCAN without spin, by our plane-wave PAW DFT code, at 500 eV on a shifted 3×3×3 mesh. The formula's delta function is broadened to a half-width of 0.1 eV at 1/e of its height. The conductivity is averaged over the axes. The structure is VASP's relaxed one, with no thermal motion, so the temperature enters only by the Fermi function. Spin–orbit coupling, localisation beyond the cell, and a real sample's impurities, voids and surfaces are left out.", "known_error": "It narrowly missed our bar on 93 measured amorphous metals with under 40% of Mn, Fe and Co. It was about 10% low on average, and the root-mean-square error of the logarithm was 26% (32% among films), against 53% for one constant. By a split made afterwards, the 71 that are based on transition metals give 21% against 28%, with 83% of clearly different pairs in the right order, where our bar is 85%. All ten that measure over 300 µΩ cm came out at 0.4 to 0.7 of that. Only one of the 93 held nitrogen, and none was a boride or phosphide of an early transition metal.", "cautions": ["Some of these results are doubtful; see the notes after them."], "at_300_k_microohm_cm": 178.0, "at_other_broadenings_microohm_cm": {"0.05 eV": 180.0, "0.2 eV": 173.0, "0.4 eV": 162.0}, "notes_on_the_results": {"cautions": ["In this cell, the program found no broadening at which the conductivity is level at 300 K.", "Among the checked alloys that were calculated at 100 to 200 µΩ cm, one constant did as well as this method (22%), so a small difference from another such alloy may not be real."]}}, "density_of_states": {"method": "Our sums over the same levels, in r²SCAN without spin, by our plane-wave PAW DFT code, each broadened by exp(−x²/s²) with s = 0.15 eV, and counting both spins.", "known_error": "It wasn't checked against measurements. A measured Sommerfeld coefficient is larger than the bare one, by the electrons' coupling to vibrations and spins.", "at_the_fermi_level_per_ev_and_atom": 0.86}, "run_times": ["r²SCAN ground state and Kubo–Greenwood sums in our DFT code (99 atoms): 334 s on 16 vCPUs (AMD EPYC)."]}